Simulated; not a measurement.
{"formula": "Fe2Co2Ni2GaAl", "space_group": "P-4m2", "property": "band gap", "method": {"name": "HSE06, without phonons or spin–orbit coupling", "program": "dft", "known_error": "In our tests HSE06 and r²SCAN disagreed on which magnets are half-metals, as on Co₂MnSi and Co₂FeSi, and we have no test of one spin's gap against measurement."}, "notes": ["HSE06 exaggerates a metal's splitting of the spins, and can make a half-metal of one that really has no such gap, or no moments.", "The remaining notes are on the crystal's structure and ground state.", "r²SCAN puts the magnetic metals Cr, Fe and Co too low in energy beside many of their compounds, so one that has been made can seem unstable, most of all where that element is among its competing phases.", "r²SCAN can give a metal moments that are too large, or that the real one lacks, and can choose the wrong order."], "structure": {"cell": {"a": 4.044, "c": 5.737}, "sites": [["Fe", "1a", 0, 0, 0], ["Fe", "1c", 0.5, 0.5, 0.5], ["Co", "2g", 0, 0.5, 0.2503], ["Ni", "2g", 0, 0.5, 0.7493], ["Ga", "1b", 0.5, 0.5, 0], ["Al", "1d", 0, 0, 0.5]], "relaxed_in": "r²SCAN", "starting_structure": "a calculated one from the Open Quantum Materials Database"}, "values": {"band_gap_eV": 0.0, "gap_of_one_spin_eV": 1.63}, "ground_state": {"method": "r²SCAN", "program": "dft", "energy_above_hull_meV_per_atom": 61, "band_gap_eV": 0.0, "magnetic_order": "ferromagnetic"}, "notes_on_the_results": {"notes": ["It is a half-metal in HSE06: the minority spin has a gap of 1.63 eV, with the Fermi level about 1.5 eV above the gap's lower edge.", "In r²SCAN it isn't a half-metal."]}, "run_times": {"this_property": ["HSE06 single point with band energies (8 atoms, 245 k-points, bands at 11 k-points, spin-polarised): 1.7 min on 16 vCPUs (AMD EPYC).", "HSE06 single point (8 atoms, 245 k-points, spin-polarised): 53 s on 16 vCPUs (AMD EPYC).", "Together these used 42 vCPU-minutes."]}}